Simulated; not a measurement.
{"formula": "SrMnCoP2", "space_group": "I-4m2", "property": "magnetic moments under pressure", "method": {"name": "r²SCAN, from cells of slightly less and more volume with the shape and atoms relaxed, at 0 K", "program": "dft", "known_error": "In our tests of r²SCAN on three strongly magnetic metals, the net moment's fall with pressure was within 12% of the measured one in two of them, but three times too small in YFe₂, and in 29 crystals whose d ln m/d ln V was 1 or more, another meta-GGA found no magnetic order in half, and typically differed by a factor of two in the rest."}, "notes": ["The remaining notes are on the crystal's structure and ground state.", "r²SCAN puts the magnetic metals Cr, Fe and Co too low in energy beside many of their compounds, so one that has been made can seem unstable, most of all where that element is among its competing phases.", "r²SCAN can give a metal moments that are too large, or that the real one lacks, and can choose the wrong order."], "values": {"log_moment_slope_with_log_volume": 1.45, "hydrostatic_bulk_modulus_GPa": 63.7}, "structure": {"cell": {"a": 3.832, "c": 12.074}, "sites": [["Sr", "2a", 0, 0, 0], ["Mn", "2c", 0, 0.5, 0.25], ["Co", "2d", 0, 0.5, 0.75], ["P", "4e", 0, 0, 0.3548]], "relaxed_in": "r²SCAN", "starting_structure": "a calculated one from the Open Quantum Materials Database"}, "ground_state": {"method": "r²SCAN", "program": "dft", "energy_above_hull_meV_per_atom": 62, "magnetic_order": "ferrimagnetic"}, "notes_on_the_results": {"notes": ["With 2% less and more volume (steps of 0.02 in ln V), and the shape and atoms relaxed, in the same magnetic order, the pressure changes by +1.32 and −1.23 GPa, which is a bulk modulus of 63.7 GPa. Each 1% of volume changes a by 0.26% and c by 0.47%.", "The integral of the spin density's size, which is 1.03 μB per atom, changes by −2.99% when squeezed and by +2.80% when stretched, so d ln m/d ln V is 1.45. The net moment changes by −0.024 and +0.020 μB per formula unit."]}, "run_times": {"this_property": ["r²SCAN relaxation in a fixed cell, 5 runs (5 atoms, 972 k-points, spin-polarised): from 11 s (1 step) to 18 s (3 steps) on 16 vCPUs (AMD EPYC), summing to 70 s."]}}